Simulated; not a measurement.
{"formula": "HfSiO4", "space_group": "I4_1/amd", "property": "Seebeck coefficient against doping and temperature", "of": {"carriers": "holes"}, "method": {"name": "Boltzmann equation at a constant relaxation time, on HSE06's bands with spin–orbit coupling, as our own script fitted them to its levels and r²SCAN's", "program": "The DFT code and BoltzTraP2 26.3.1", "known_error": "In our only tests with gaps over 1 eV in r²SCAN, on three oxides and TiCoSb, whose gaps reach 2.2 eV, it fell short of all 14 measured coefficients, typically by a third."}, "notes": ["BoltzTraP2 interpolated the bands from 180 k-points that symmetry leaves distinct, and misses further points near the edges by about 1 meV.", "Each mass is that of one parabolic band with as many holes and the same conductivity or Seebeck coefficient.", "The values without an axis are for grains of all orientations side by side.", "While one sign of carrier conducts, the coefficient depends on how the relaxation time changes with energy, and not on its length. The second set of values has scattering in proportion to the density of states, which in doped crystals missed measurements by more, nearly always falling short, and sometimes had the wrong sign.", "Doping only moves the Fermi level in the static crystal's bands, which is crude at 10²¹ per cm³. Phonon drag and polarons are left out, and whether the crystal can be so doped or so heated isn't calculated.", "The remaining notes are on the crystal's structure and ground state.", "The gap in r²SCAN is typically 20 to 30% too narrow, by our tests."], "caution": "Some of these results are doubtful; see the notes after them.", "structure": {"origin_choice": 2, "cell": {"a": 6.582, "c": 5.971}, "sites": [["Hf", "4a", 0, 0.75, 0.125], ["Si", "4b", 0, 0.25, 0.375], ["O", "16h", 0, 0.0654, 0.1949]], "relaxed_in": "r²SCAN", "starting_structure": "a measured one from the Crystallography Open Database"}, "values": {"net_doping_per_cm3": [1e+18, 1e+19, 1e+20, 1e+21], "seebeck_coefficient_microvolt_per_K": {"300 K": [636, 438, 244, 100], "600 K": [753, 555, 360, 189], "900 K": [826, 628, 431, 245]}, "seebeck_coefficient_with_scattering_by_density_of_states_microvolt_per_K": {"300 K": [591, 393, 200, 37], "600 K": [672, 474, 278, 101], "900 K": [735, 537, 340, 158]}, "seebeck_coefficient_by_axis_microvolt_per_K": {"a": {"300 K": [630, 432, 238, 94], "600 K": [740, 542, 347, 176], "900 K": [809, 611, 414, 228]}, "c": {"300 K": [677, 479, 282, 122], "600 K": [808, 610, 413, 236], "900 K": [877, 679, 481, 289]}}, "conductivity_over_relaxation_time_1e18_per_ohm_m_s": {"300 K": [0.012, 0.12, 1.2, 11], "600 K": [0.011, 0.11, 1.1, 11], "900 K": [0.01, 0.1, 1.0, 10]}, "conductivity_over_relaxation_time_by_axis_1e18_per_ohm_m_s": {"a": {"300 K": [0.016, 0.16, 1.6, 13], "600 K": [0.014, 0.14, 1.4, 12], "900 K": [0.012, 0.12, 1.2, 11]}, "c": {"300 K": [0.0047, 0.047, 0.5, 6.4], "600 K": [0.0063, 0.064, 0.65, 7.3], "900 K": [0.0076, 0.077, 0.77, 8.2]}}, "fermi_level_below_the_valence_band_top_eV": {"300 K": [-0.13, -0.07, 0.0, 0.11], "600 K": [-0.32, -0.2, -0.08, 0.07], "900 K": [-0.53, -0.35, -0.17, 0.02]}, "conductivity_mass_in_electron_masses": {"300 K": [2.3, 2.3, 2.3, 2.5], "600 K": [2.5, 2.5, 2.5, 2.6], "900 K": [2.7, 2.7, 2.7, 2.8]}, "seebeck_mass_in_electron_masses": {"300 K": [3.0, 3.0, 3.0, 3.6], "600 K": [3.7, 3.7, 3.8, 4.4], "900 K": [4.4, 4.4, 4.4, 4.7]}, "highest_power_factor_over_relaxation_time_1e10_W_per_m_K2_s": {"300 K": 11, "600 K": 38, "900 K": 61}, "doping_at_that_power_factor_per_cm3": {"300 K": 1e+21, "600 K": 1e+21, "900 K": 1e+21}, "seebeck_coefficient_at_that_power_factor_microvolt_per_K": {"300 K": 100, "600 K": 189, "900 K": 245}, "gap_of_these_bands_eV": 7.24}, "ground_state": {"method": "r²SCAN", "program": "dft", "energy_above_hull_meV_per_atom": 0, "magnetic_order": "none"}, "notes_on_the_results": {"notes": ["The bands are r²SCAN's, corrected by a fit to HSE06's own levels at 42 k-points. Near the edges the fit misses a point that is left out of it by about 3 meV, on average.", "The bands have a gap of 7.24 eV, against a gap of 5.99 eV in r²SCAN with spin–orbit coupling.", "Within 0.3 eV of their top, the valence bands have maxima at Γ (one valley), at a point near k = (0, 0, 0.38) (2 valleys, 0.21 eV lower) and at a point near k = (0, 0, 0.45) (2 valleys, 0.30 eV lower). Here k is in the reciprocal axes of the conventional cell. Valleys with a barrier of under 15 meV between them count as one.", "The highest power factor is sought among the dopings of 10¹⁷ to 10²¹ per cm³ that give the coefficient the carriers' own sign, and leave the Fermi level within 0.5 eV of the gap. At 300, 600 and 900 K it is still rising at one of those limits."]}, "run_times": {"this_property": ["r²SCAN+SOC single point with band energies, 4 runs (12 atoms, 4×4×4 k-mesh): from 16 s (bands at 40 k-points) to 38 s (bands at 73 k-points) on 16 vCPUs (AMD EPYC), summing to 95 s.", "r²SCAN+SOC single point with band energies, 2 runs (12 atoms, 4×4×4 k-mesh): 36 s (bands at 6 k-points) and 43 s (bands at 10 k-points) on 4 vCPUs (AMD EPYC).", "Gaussian-process model of a hybrid's correction to the bands, 3 runs: 1 s each on 4 vCPUs (AMD EPYC), summing to 3 s.", "HSE06+SOC single point with band energies, 2 runs (12 atoms, 3×3×3 k-mesh, light settings): 3.3 min (bands at 20 k-points) and 5.7 min (bands at 16 k-points) on 16 vCPUs (AMD EPYC).", "BoltzTraP2, band interpolation and Boltzmann transport (12 atoms, 13 bands, 180 irreducible k-points): 10 s on 4 vCPUs (AMD EPYC).", "BoltzTraP2, band interpolation and search for valleys (12 atoms, 13 bands, 180 irreducible k-points): 3 s on 4 vCPUs (AMD EPYC).", "Together these used 2.9 vCPU-hours."]}}